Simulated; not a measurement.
{"formula": "Cu2ZnSiTe4", "space_group": "I-42m", "property": "point defect", "of": {"defect": "Cu on Zn's site"}, "method": {"name": "r²SCAN+rVV10 supercell at one k-point, searched from several starting structures in PBEsol, corrected for its size, and set against HSE06's band edges, with the energies of the states that are stable or nearly so from a larger supercell of 128 atoms", "program": "VASP 6.6.1, with our DFT code for the band edges and the permittivity, and pydefect 0.10.1 for the correction", "known_error": "This sort of defect wasn't checked systematically, but donors' levels deeper than 0.1 eV were 0.4 eV from measured ones on average, and anion vacancies' 0.6 eV; formation energies were 0.5 eV off for Schottky and Frenkel pairs, nearly all in halides, and a like calculation of neutral oxygen vacancies was 0.8 eV off; those tests had no larger supercell."}, "notes": ["Charges from +1 to −3 were calculated, in a supercell of 48 atoms whose images lie 11.1 Å apart. There, at one mean-value k-point, away from Γ, VASP relaxed 13 defect structures with PBEsol, and then, with r²SCAN+rVV10, the best at each charge that the defect held. A relaxation stops, often at its first step in the second functional, once it is predicted to gain under 4 meV more in the first or 8 meV in the second, and that gain is counted. One that runs out of steps may have up to 50 meV left. The size correction (after Kumagai and Oba) uses a static permittivity of 12.6 to 12.7 by axis.", "Where Cu has a partly filled d or f shell, its levels are less sure, since r²SCAN misplaces such a shell.", "Only the nearest neighbours are listed, so longer bonds may be left out.", "The remaining notes are on the crystal's structure and ground state.", "r²SCAN+rVV10 puts Cu's and Ag's filled d levels too high, so such a compound's gap is typically 0.6 to 1.1 eV too narrow, and can close.", "With spin–orbit coupling a gap in r²SCAN+rVV10 is usually too narrow, so it needn't be nearer the real one than the gap without."], "structure": {"cell": {"a": 5.947, "c": 11.842}, "sites": [["Cu", "4d", 0, 0.5, 0.25], ["Zn", "2a", 0, 0, 0], ["Si", "2b", 0, 0, 0.5], ["Te", "8i", 0.2422, 0.2422, 0.3703]], "relaxed_in": "r²SCAN+rVV10", "starting_structure": "a calculated one from the Materials Project"}, "values": {"host_band_gap_eV": 1.03, "stable_charges": [0, -1], "transition_levels": [{"charges": "0/-1", "above_valence_band_eV": 0.04, "below_conduction_band_eV": 0.99, "kind": "shallow acceptor"}], "formation_energy_with_fermi_level_at_valence_band_top_eV": {"0": 0.29, "-1": 0.33}, "formation_energy_with_fermi_level_in_mid_gap_eV": -0.18, "growth_for_these_energies": {"favours_the_defect": "most", "chemical_potentials_from_elements_at_0_K_eV": {"Cu": -0.1, "Zn": -0.92}, "in_equilibrium_with": ["the phases into which the crystal would decompose, in its place", "solid Cu₃SiTe₄ from Alexandria"]}}, "ground_state": {"method": "r²SCAN+rVV10", "program": "our DFT code", "energy_above_hull_meV_per_atom": 11, "magnetic_order": "none"}, "notes_on_the_results": {"notes": ["Aligned by the mean electrostatic potential, HSE06's valence-band top lies 0.42 eV below r²SCAN+rVV10's, and its conduction-band bottom 0.11 eV above r²SCAN+rVV10's, whose gap is 0.50 eV with the supercell's settings. These values leave out spin–orbit coupling, which narrows the ground state's gap by 0.17 eV. Unless it is said below, a deep level stays put while those edges move, so its depth changes by that edge's shift.", "With r²SCAN+rVV10, VASP also relaxed the states that are stable or nearly so in a larger supercell, of 128 atoms whose images lie 16.8 Å apart, and corrected them likewise. That changed their energies by −0.01 eV at −1. The results include those changes, while the structures and any other state's energy are the first cell's. Counting from the valence-band top, the first cell alone gave (0/−1) shallow, about 0.039 eV from the valence-band top by a hydrogen-like model.", "The level (0/−1) is shallow: no deeper state of its hole was found by a search that began in PBEsol, and a hydrogen-like model with a calculated band mass of 0.46 free-electron masses binds it by roughly 0.039 eV.", "At a charge of −1, it has 4 Te at 2.58 Å, where Zn had 4 Te at 2.66 Å.", "These energies put the crystal 11 meV per atom above its competing phases of other formulas, which is within the functional's error, so it is taken as level with them, which narrows the chemical potentials' range or fixes them.", "With the Fermi level less than 0.70 eV below the conduction-band bottom its energy is below zero, so it would form until it had pushed the Fermi level back."]}, "run_times": {"this_property": ["Our DFT code, r²SCAN single point, 2 runs (8 atoms): 11 s (200 k-points) and 14 s (75 k-points) on 4 vCPUs (Intel Xeon).", "Our DFT code, r²SCAN single point with band energies, 3 runs (8 atoms): from 9 s (5×5×5 k-mesh, bands at 4 k-points) to 24 s (147 k-points, bands at 70 k-points) on 4 vCPUs (Intel Xeon 6975P-C), summing to 44 s.", "Our DFT code, HSE06 single point with band energies (8 atoms, 75 k-points, bands at 3 k-points): 61 s on 16 vCPUs (AMD EPYC).", "Our DFT code, r²SCAN DFPT Γ-point phonons, permittivity and Born charges with their ground state (8 atoms, 200 k-points, further k-points of its own for the field's response): 5.5 min on 4 vCPUs (Intel Xeon Platinum 8488C).", "pydefect, finite-size charge corrections, 13 runs: 2 to 3 s each on 4 vCPUs (Intel Xeon), summing to 28 s.", "Its runs, timed or not, include those on the perfect crystal, and any on an element, but not those behind its hull of competing phases."]}}